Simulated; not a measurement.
{"molecule": "NiOBr", "what": "How bromooxonickel ionises, takes up an electron and breaks into ions, in the gas", "formula": "BrNiO", "about": "Each species is calculated as one molecule in vacuum, in its lowest form found. Molecules are chosen to fill series, and some have never been made.", "series": ["The ions of MOBr, in the gas", "The ions of Ni(O)X, in the gas", "Ions by the loss of O from MOBr, in the gas", "Ions by the loss of O from Ni(O)X, in the gas", "Ions by the loss of Br from MOBr, in the gas", "Ions by the loss of X from Ni(O)X, in the gas"], "method": {"program": "PySCF 2.15.1, with density fitting. Our own code converges most of its orbitals, by direct minimisation, moves the atoms, and does some of its sums in a faster order.", "structures": "Relaxed in ωB97X-D3(BJ) and def2-TZVP (def2-SVP on C and H past 12 atoms), with core potentials beyond Kr, and with diffuse s and p functions for an anion. Differences of its forces gave the harmonic vibrations. Hirshfeld's charges and spins rest on spherical, spin-restricted Hartree–Fock atoms in their ground configurations, with fractional fillings.", "search": "A neutral's shapes, conformers and spins were searched with the learned potential OrbMol-v2, and then with DFT. Each ion was relaxed in its likely spins, first in def2-SVP, from the neutral's structure, from forms that the potential proposed and, with up to 8 atoms, from stretched and bent ones. It's the lowest form that any start reached, even if its bonds changed. Other isomers weren't searched for, and may lie lower.", "energies": "Differences of single points on those structures, with all electrons and scalar relativity (X2C), in x2c-TZVPPall with diffuse s, p and d functions (on H, x2c-TZVPall with a diffuse s). Each electronic state is the lowest found in ωB97X-D3(BJ), and the other methods start from it. Open shells are unrestricted, and so is a singlet where that was found to lower it. The main method is ωB97M-V, whose VV10 term is added after convergence, and B2GP-PLYP is a double hybrid. Each species has the spin that is lowest in ωB97M-V, unless all three other functionals put another lower. PBE0, and r²SCAN more so, tend to spread a hole or an extra electron too widely, which makes such ions too stable. An anion counts only if it holds its electron, in ωB97M-V and at its own structure, since the energy of one that doesn't depends on the basis.", "CCSD(T)": "On BHandHLYP's determinant of the same state, in x2c-QZVPPall with diffuse s to f functions (on H, x2c-TZVPPall with diffuse s and p). The empty orbitals are cut to the natural ones with fillings over about 10⁻⁴, and MP2 adds the rest. The valence is correlated, with the outer core of groups 1 to 12 and the filled d shell of groups 13 and 14. It isn't extrapolated to a complete basis.", "shared_terms": "Every method's value includes the same spin–orbit shift, from two-component X2C with Boettger's screening, in a split-valence basis, with 30% exact and 70% non-collinear Slater exchange, whose spin part is scaled where a transition metal's spin would otherwise change. In tests that scaling itself lowered a state by up to 0.14 eV (2% of an ionisation energy), and which states had it isn't recorded. The shift can also miss much of a degenerate level's lowering, which matters most in small radicals of heavy metals. Adiabatic values and thresholds are for 0 K, with the same unscaled zero-point energies. Vertical ones have none. An affinity is positive where the anion lies below the neutral.", "neutrals_whose_search_was_refined_in_PBE0-D3(BJ)_in_dft": ["NiBr"]}, "checks_against_measurements": ["On 24 measured vertical ionisation energies of transition metals' compounds (d⁰ and d¹⁰ halides and oxides, metallocenes and two carbonyls), ωB97M-V is off by a mean of 0.22 eV (2.3%), which passes the limit of 5% that was set beforehand, as do its trends. It had no case like this one, so this counts as unchecked.", "On 23 measured adiabatic ionisation energies of transition metals' compounds (small oxides, carbonyls, Cp compounds and three monofluorides), ωB97M-V is off by a mean of 0.22 eV (2.9%), which passes the limit of 5% that was set beforehand, as do its trends. It had no case like this one, so this counts as unchecked.", "On 36 measured adiabatic electron affinities of transition metals' compounds (mostly oxides and carbonyls, with only two halides), ωB97M-V is off by a mean of 0.20 eV (9.8%), which passes the limit of 12% that was set beforehand, as do its trends. It had no case like this one, so this counts as unchecked.", "On 14 measured vertical detachment energies (two thirds of them of metal halides' closed-shell anions), ωB97M-V is off by a mean of 0.13 eV (2.7%), but that is too few to judge. It gave no value for 1 more. Its mean signed error is -2.0%, and its largest is 0.22 eV. Its differences between related molecules are 17% off, and 5 of the 5 that are clearly not zero have the right sign. The other methods' mean errors are PBE0-D3(BJ) 11.1% on 14, r²SCAN-D4 15.0% on 14, B2GP-PLYP-D3(BJ) 5.4% on 14, CCSD(T) 1.2% on 14.", "On 16 measured thresholds of dissociative ionisation (of halomethanes, three hydrides and three carbonyls), ωB97M-V is off by a mean of 0.25 eV (2.1%), which passes the limit of 3% that was set beforehand, as do its trends. It had no case like this one, so this counts as unchecked.", "Vertical affinities and the other thresholds have no check of their own."], "check_of_the_search": "120 of these molecules, of up to 25 atoms, were drawn at random and calculated again from other starts, with twice the search. Of 63 main-group ones, 59 kept their ionisation energies and adiabatic affinity within 0.05 eV (about 0.5% of an ionisation energy), and in 1 a value changed by over 0.2 eV or only one search found the ion. Of 57 with a transition metal, 54 kept their ionisation energies and adiabatic affinity within 0.05 eV (about 0.5% of an ionisation energy), and in none a value changed by over 0.2 eV or only one search found the ion.", "check_in_a_second_code": "Psi4 1.11 repeated ωB97M-V's single points for 56 small molecules drawn at random, from its own first guess and with no search for the electronic state. Of 99 adiabatic ionisation energies and affinities, 88 agree within 0.02 eV (about 0.2% of an ionisation energy, or 1% of an affinity), and 9 differ by over 0.1 eV. In 8 of those Psi4's total energies are the higher, as they would be if it stopped in a higher state. The median difference is 0.3 meV. ", "doubts": ["Some of these results are doubtful; see the notes after them."], "ionisation": {"vertical_ionisation_energy": {"eV": {"ωB97M-V": 10.48, "PBE0-D3(BJ)": 10.5, "r²SCAN-D4": 10.47, "B2GP-PLYP-D3(BJ)": 10.58, "CCSD(T)": 10.54}, "agreement": "They agree on its sign, and span 0.11 eV (1% of ωB97M-V's).", "of_which_eV": {"spin–orbit": -0.16}}, "adiabatic_ionisation_energy": {"the_ion_is": "rearranged", "eV": {"ωB97M-V": 9.81, "PBE0-D3(BJ)": 9.89, "r²SCAN-D4": 10.24, "B2GP-PLYP-D3(BJ)": 9.34, "CCSD(T)": 10.05}, "agreement": "They agree on its sign, and span 0.90 eV (9% of ωB97M-V's).", "of_which_eV": {"zero-point": 0.01, "spin–orbit": -0.03}}, "the_ion's_relaxation_from_the_neutral's_structure_in_ωB97M-V_eV": -0.81, "the_orbital_that_is_emptied_in_ωB97M-V": {"percent_on": {"Br 4p": 93, "Ni 3d": 6}, "rms_radius_Å": 1.4, "without_that_electron_it_is_a": "triplet"}, "notes": ["NiOBr⁺ has 1 new O–Br contact at a bonding distance (1.73 Å).", "A spectrum is unlikely to show the adiabatic value, since that form is so unlike the neutral, and a barrier may lie between them.", "In the search's def2-SVP, the lowest form with the neutral's bonds is a triplet 0.8 eV higher, which may not be a minimum."]}, "attachment": {"vertical_electron_affinity": {"eV": {"ωB97M-V": 3.38, "PBE0-D3(BJ)": 3.23, "r²SCAN-D4": 3.23, "B2GP-PLYP-D3(BJ)": 3.72, "CCSD(T)": 3.59}, "agreement": "They agree on its sign, and span 0.49 eV (14% of ωB97M-V's).", "of_which_eV": {"spin–orbit": 0.0}}, "adiabatic_electron_affinity": {"eV": {"ωB97M-V": 3.37, "PBE0-D3(BJ)": 3.21, "r²SCAN-D4": 3.2, "B2GP-PLYP-D3(BJ)": 3.7, "CCSD(T)": 3.57}, "agreement": "They agree on its sign, and span 0.50 eV (15% of ωB97M-V's).", "of_which_eV": {"zero-point": -0.03, "spin–orbit": 0.0}}, "anion's_vertical_detachment_energy": {"eV": {"ωB97M-V": 3.44, "PBE0-D3(BJ)": 3.3, "r²SCAN-D4": 3.31, "B2GP-PLYP-D3(BJ)": 3.76, "CCSD(T)": 3.66}, "agreement": "They agree on its sign, and span 0.46 eV (13% of ωB97M-V's).", "of_which_eV": {"spin–orbit": 0.0}}, "the_ion's_relaxation_from_the_neutral's_structure_in_ωB97M-V_eV": -0.02, "the_extra_electron's_orbital_in_the_relaxed_anion_in_ωB97M-V": {"percent_on": {"Ni 3d": 69, "Ni 4s": 21, "O 2p": 10}, "rms_radius_Å": 1.1, "without_that_electron_it_is_a": "quartet"}}, "breaking": {"a_threshold_is": "The least energy that an electron has to bring, for two parts at rest in their lowest forms. An ion can appear later than that, since no barrier or rate of breaking is calculated, and attachment happens only at the molecule's resonances, which aren't calculated either. A negative threshold means that the step gives out energy. To break a bond into neutrals or an ion pair, an electron usually has to excite the molecule first, which can take several eV more than the energy given. Only the breaks that are listed were calculated, and another, such as one within a ligand or the loss of H2 or HX, may need less.", "breaks": [{"parts": [{"species": "NiBr", "name": "nickel monobromide", "spins": {"NiBr": "doublet", "NiBr⁺": "triplet", "NiBr⁻": "triplet"}, "in_ωB97M-V_eV": {"adiabatic ionisation energy": 9.01, "adiabatic electron affinity": 1.35}}, {"species": "O", "name": "oxygen atom", "spins": {"O": "triplet", "O⁺": "quartet", "O⁻": "doublet"}, "in_ωB97M-V_eV": {"adiabatic ionisation energy": 13.79, "adiabatic electron affinity": 1.47}}], "thresholds": [{"bond dissociation energy at 0 K": "NiOBr → NiBr + O", "eV": {"ωB97M-V": 3.13, "PBE0-D3(BJ)": 3.39, "r²SCAN-D4": 4.18, "B2GP-PLYP-D3(BJ)": 2.5, "CCSD(T)": 3.45}, "agreement": "They agree on its sign, and span 1.68 eV (54% of ωB97M-V's).", "of_which_eV": {"zero-point": -0.04, "spin–orbit": -0.04}}, {"dissociative ionisation": "e⁻ + NiOBr → NiBr⁺ + O + 2 e⁻", "eV": {"ωB97M-V": 12.14, "PBE0-D3(BJ)": 12.22, "r²SCAN-D4": 12.73, "B2GP-PLYP-D3(BJ)": 12.06, "CCSD(T)": 12.52}, "agreement": "They agree on its sign, and span 0.67 eV (6% of ωB97M-V's).", "of_which_eV": {"zero-point": -0.04, "spin–orbit": -0.06}, "dissociation_energy_of_NiOBr⁺_into_these_in_ωB97M-V_eV": 2.33}, {"dissociative ionisation": "e⁻ + NiOBr → NiBr + O⁺ + 2 e⁻", "eV": {"ωB97M-V": 16.91, "PBE0-D3(BJ)": 17.22, "r²SCAN-D4": 17.87, "B2GP-PLYP-D3(BJ)": 16.15, "CCSD(T)": 16.95}, "agreement": "They agree on its sign, and span 1.72 eV (10% of ωB97M-V's).", "of_which_eV": {"zero-point": -0.04, "spin–orbit": -0.04}, "dissociation_energy_of_NiOBr⁺_into_these_in_ωB97M-V_eV": 7.11}, {"dissociative attachment": "e⁻ + NiOBr → NiBr⁻ + O", "eV": {"ωB97M-V": 1.77, "PBE0-D3(BJ)": 1.95, "r²SCAN-D4": 2.52, "B2GP-PLYP-D3(BJ)": 1.88, "CCSD(T)": 2.11}, "agreement": "They agree on its sign, and span 0.75 eV (42% of ωB97M-V's).", "of_which_eV": {"zero-point": -0.05, "spin–orbit": -0.01}, "dissociation_energy_of_NiOBr⁻_into_these_in_ωB97M-V_eV": 5.14}, {"dissociative attachment": "e⁻ + NiOBr → NiBr + O⁻", "eV": {"ωB97M-V": 1.66, "PBE0-D3(BJ)": 2.02, "r²SCAN-D4": 2.69, "B2GP-PLYP-D3(BJ)": 1.13, "CCSD(T)": 2.06}, "agreement": "They agree on its sign, and span 1.56 eV (94% of ωB97M-V's).", "of_which_eV": {"zero-point": -0.04, "spin–orbit": -0.04}, "dissociation_energy_of_NiOBr⁻_into_these_in_ωB97M-V_eV": 5.02}, {"ion pair": "e⁻ + NiOBr → NiBr⁺ + O⁻ + e⁻", "eV": {"ωB97M-V": 10.67, "PBE0-D3(BJ)": 10.86, "r²SCAN-D4": 11.24, "B2GP-PLYP-D3(BJ)": 10.68, "CCSD(T)": 11.13}, "agreement": "They agree on its sign, and span 0.57 eV (5% of ωB97M-V's).", "of_which_eV": {"zero-point": -0.04, "spin–orbit": -0.06}}]}, {"parts": [{"species": "NiO", "name": "nickel monoxide", "spins": {"NiO": "triplet", "NiO⁺": "quartet", "NiO⁻": "quartet"}, "in_ωB97M-V_eV": {"adiabatic ionisation energy": 9.08, "adiabatic electron affinity": 1.38}}, {"species": "Br", "name": "bromine atom", "spins": {"Br": "doublet", "Br⁺": "triplet", "Br⁻": "singlet"}, "in_ωB97M-V_eV": {"adiabatic ionisation energy": 11.71, "adiabatic electron affinity": 3.23}}], "thresholds": [{"bond dissociation energy at 0 K": "NiOBr → NiO + Br", "eV": {"ωB97M-V": 2.93, "PBE0-D3(BJ)": 3.12, "r²SCAN-D4": 3.22, "B2GP-PLYP-D3(BJ)": 3.21, "CCSD(T)": 2.76}, "agreement": "They agree on its sign, and span 0.46 eV (16% of ωB97M-V's).", "of_which_eV": {"zero-point": 0.0, "spin–orbit": -0.15}}, {"dissociative ionisation": "e⁻ + NiOBr → NiO⁺ + Br + 2 e⁻", "eV": {"ωB97M-V": 12.01, "PBE0-D3(BJ)": 12.2, "r²SCAN-D4": 12.5, "B2GP-PLYP-D3(BJ)": 11.58, "CCSD(T)": 11.95}, "agreement": "They agree on its sign, and span 0.92 eV (8% of ωB97M-V's).", "of_which_eV": {"zero-point": -0.02, "spin–orbit": -0.15}, "dissociation_energy_of_NiOBr⁺_into_these_in_ωB97M-V_eV": 2.21}, {"dissociative ionisation": "e⁻ + NiOBr → NiO + Br⁺ + 2 e⁻", "eV": {"ωB97M-V": 14.64, "PBE0-D3(BJ)": 14.87, "r²SCAN-D4": 15.03, "B2GP-PLYP-D3(BJ)": 14.88, "CCSD(T)": 14.43}, "agreement": "They agree on its sign, and span 0.60 eV (4% of ωB97M-V's).", "of_which_eV": {"zero-point": 0.0, "spin–orbit": -0.2}, "dissociation_energy_of_NiOBr⁺_into_these_in_ωB97M-V_eV": 4.84}, {"dissociative attachment": "e⁻ + NiOBr → NiO⁻ + Br", "eV": {"ωB97M-V": 1.56, "PBE0-D3(BJ)": 1.66, "r²SCAN-D4": 1.74, "B2GP-PLYP-D3(BJ)": 1.24, "CCSD(T)": 1.34}, "agreement": "They agree on its sign, and span 0.50 eV (32% of ωB97M-V's).", "of_which_eV": {"zero-point": -0.01, "spin–orbit": -0.15}, "dissociation_energy_of_NiOBr⁻_into_these_in_ωB97M-V_eV": 4.92}, {"dissociative attachment": "e⁻ + NiOBr → NiO + Br⁻", "eV": {"ωB97M-V": -0.3, "PBE0-D3(BJ)": -0.14, "r²SCAN-D4": -0.11, "B2GP-PLYP-D3(BJ)": -0.02, "CCSD(T)": -0.5}, "agreement": "They leave its sign open, as one is within 0.05 eV of zero, and span 0.48 eV (160% of ωB97M-V's).", "of_which_eV": {"zero-point": 0.0, "spin–orbit": 0.01}, "dissociation_energy_of_NiOBr⁻_into_these_in_ωB97M-V_eV": 3.07}, {"ion pair": "e⁻ + NiOBr → NiO⁺ + Br⁻ + e⁻", "eV": {"ωB97M-V": 8.78, "PBE0-D3(BJ)": 8.94, "r²SCAN-D4": 9.17, "B2GP-PLYP-D3(BJ)": 8.35, "CCSD(T)": 8.69}, "agreement": "They agree on its sign, and span 0.82 eV (9% of ωB97M-V's).", "of_which_eV": {"zero-point": -0.02, "spin–orbit": 0.01}}]}], "notes": ["In ωB97M-V the lowest dissociative ionisation here is e⁻ + NiOBr → NiO⁺ + Br + 2 e⁻, at 12.01 eV. It's the lowest in the other methods too.", "In ωB97M-V the lowest dissociative attachment here is e⁻ + NiOBr → NiO + Br⁻, at -0.30 eV. It's the lowest in the other methods too."]}, "structures": [{"species": "NiOBr", "spin": "quartet", "⟨S²⟩_in_ωB97M-V": 3.77, "spins_relaxed": ["doublet", "quartet"], "electronic_energies_of_other_low_spins_over_this_one_eV": {"doublet": {"ωB97M-V": 0.21, "PBE0-D3(BJ)": 0.31, "r²SCAN-D4": 0.46, "B2GP-PLYP-D3(BJ)": 0.14, "note": "This is a mixture of spins (⟨S²⟩ is 1.65 in ωB97M-V), so the pure doublet's gap may differ much."}}, "starts_relaxed": {"by the learned potential": 18, "by DFT": 10}, "in_ωB97X-D3(BJ)": {"parts": [{"part": "Ni", "count": 1, "Hirshfeld_charge_e": 0.46, "Hirshfeld_spin": 1.74}, {"part": "O", "count": 1, "distances_Å": {"Ni–O": 1.64}, "Hirshfeld_charge_e": -0.21, "Hirshfeld_spin": 1.16}, {"part": "Br", "count": 1, "distances_Å": {"Ni–Br": 2.233}, "Hirshfeld_charge_e": -0.25, "Hirshfeld_spin": 0.11}], "angles_degrees": {"Br–Ni–O": [179]}, "zero_point_energy_eV": 0.058, "harmonic_wavenumbers_cm⁻¹": "97 104 295 434", "atoms_Å": "Ni 0.000 0.000 0.000; O -1.047 -1.175 -0.459; Br 1.413 1.615 0.619"}}, {"species": "NiOBr⁺", "spin": "triplet", "⟨S²⟩_in_ωB97M-V": 2.01, "spins_relaxed": ["singlet", "triplet", "quintet", "septet"], "starts_relaxed": {"by the learned potential": 72, "by DFT": 12}, "in_ωB97X-D3(BJ)": {"parts": [{"part": "Ni", "count": 1, "Hirshfeld_charge_e": 0.75, "Hirshfeld_spin": 1.2}, {"part": "O", "count": 1, "distances_Å": {"Ni–O": 1.79}, "Hirshfeld_charge_e": -0.13, "Hirshfeld_spin": 0.5}, {"part": "Br", "count": 1, "distances_Å": {"Ni–Br": 3.104}, "Hirshfeld_charge_e": 0.38, "Hirshfeld_spin": 0.3}], "angles_degrees": {"Br–Ni–O": [28]}, "zero_point_energy_eV": 0.071, "harmonic_wavenumbers_cm⁻¹": "86 392 660", "atoms_Å": "Ni 0.000 0.000 0.000; O -1.121 -0.331 1.355; Br -1.040 0.484 2.884"}}, {"species": "NiOBr⁻", "spin": "triplet", "⟨S²⟩_in_ωB97M-V": 2.02, "spins_relaxed": ["singlet", "triplet", "quintet"], "electronic_energies_of_other_low_spins_over_this_one_eV": {"singlet": {"ωB97M-V": 0.51, "PBE0-D3(BJ)": 0.48, "r²SCAN-D4": 0.44, "B2GP-PLYP-D3(BJ)": 0.39, "note": "This is a mixture of spins (⟨S²⟩ is 1.01 in ωB97M-V), so the pure singlet's gap may differ much. It's probably about twice as large."}}, "starts_relaxed": {"by the learned potential": 40, "by DFT": 14}, "in_ωB97X-D3(BJ)": {"parts": [{"part": "Ni", "count": 1, "Hirshfeld_charge_e": -0.02, "Hirshfeld_spin": 1.28}, {"part": "O", "count": 1, "distances_Å": {"Ni–O": 1.645}, "Hirshfeld_charge_e": -0.54, "Hirshfeld_spin": 0.66}, {"part": "Br", "count": 1, "distances_Å": {"Ni–Br": 2.313}, "Hirshfeld_charge_e": -0.44, "Hirshfeld_spin": 0.06}], "angles_degrees": {"Br–Ni–O": [180]}, "zero_point_energy_eV": 0.086, "harmonic_wavenumbers_cm⁻¹": "123 125 248 888", "atoms_Å": "Ni 0.000 0.000 0.000; O -1.092 -1.141 -0.463; Br 1.532 1.604 0.654"}}], "notes_on_the_results": {"doubts": ["ωB97M-V is 0.46 eV from CCSD(T) for e⁻ + NiOBr → NiBr⁺ + O⁻ + e⁻ (and over 0.35 eV for 2 more thresholds), so the main value is unsure.", "The double hybrid lies 0.76 eV outside the other functionals' range for e⁻ + NiOBr → NiBr + O⁺ + 2 e⁻ (and over 0.6 eV for 1 more threshold). Either side may be wrong, as where one determinant describes a species badly.", "The methods disagree on the spin of NiBr⁺: the singlet is lower in B2GP-PLYP-D3(BJ), by up to 0.05 eV. The relaxed NiBr⁺ is taken as the triplet in every method.", "The methods disagree on the spin of NiBr⁻: the singlet is lower in B2GP-PLYP-D3(BJ), by up to 0.55 eV. The relaxed NiBr⁻ is taken as the triplet in every method.", "In B2GP-PLYP-D3(BJ), NiBr⁻ slid away from the electronic state that it started in.", "In the reference determinant of B2GP-PLYP-D3(BJ), NiO is a mixture of spins (⟨S²⟩ is 2.47, against 2.00 for a pure triplet), which makes B2GP-PLYP-D3(BJ) less sure.", "The doublet of NiO⁻ lies too close to its quartet to be sure of its spin.", "In ωB97M-V, NiOBr⁺ at the neutral's structure is a mixture of spins (⟨S²⟩ is 2.97, against 2.00 for a pure triplet), and no energy is corrected for that."]}, "run_times": ["search over shapes, conformers and spins, with the learned potential OrbMol-v2, 2 runs (2 to 3 atoms): 9 to 14 s each on 4 vCPUs (AMD EPYC, Intel Xeon).", "ωB97X-D3(BJ) relaxations of a neutral species, with its vibrations, and its single points in four functionals and with spin–orbit coupling, and its ions at that structure, its Hartree–Fock orbitals and its dipole in small fields, in PySCF, 5 runs (1 to 3 atoms): 18 to 699 s each on 4 vCPUs (AMD EPYC).", "CCSD(T) in a quadruple-zeta basis, in PySCF, 12 runs (2 to 3 atoms): 81 to 459 s each on 8 vCPUs (AMD EPYC, Intel Xeon).", "search over the ions' shapes, conformers and spins, with the learned potential OrbMol-v2 (3 atoms): 39 s on 4 vCPUs (AMD EPYC).", "ωB97X-D3(BJ) relaxations of a cation, with its vibrations, and its single points in four functionals and with spin–orbit coupling, in PySCF, 5 runs (1 to 3 atoms): 7 to 498 s each on 4 vCPUs (AMD EPYC, Intel Xeon).", "ωB97X-D3(BJ) relaxations of an anion, with its vibrations, and its single points in four functionals and with spin–orbit coupling, in PySCF, 5 runs (1 to 3 atoms): 10 to 731 s each on 4 vCPUs (AMD EPYC, Intel Xeon).", "CCSD(T) in a quadruple-zeta basis, in PySCF, 6 runs (1 atoms): 5 to 16 s each on 4 vCPUs (AMD EPYC)."]}